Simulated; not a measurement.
{"subject": "Diffusion of one W adatom on Ta(110) with Sn in a quarter of its top layer", "series": ["Adatoms on Ta(110) with Sn in a quarter of its top layer, in which the adatom changes", "W adatoms on Ta(110), with a solute in a quarter of its top layer, in which the solute changes"], "substrate": "The cell has Sn₄Ta₆₀ and one adatom, in 11.41 × 11.41 Å at 109°, and is 22.5 Å high. It was cut from the bcc crystal (a = 3.294 Å in r²SCAN+rVV10), with close-packed rows along x, and its lowest 32 atoms are held. The added element's arrangement is a chosen model, p(2×2), and wasn't compared with others, such as mixed, clustered or misfitted ones. The clean slab was relaxed in each semilocal method, also from one random shake, which found nothing lower by over 0.02 eV. No other reconstruction was tried, whatever the real face does.", "method": {"r²SCAN+rVV10": "Plane-wave PAW in the DFT code, with a cutoff of 450 eV (the middle of a smooth one), 3 × 3 k-points centred on Γ, Gaussian smearing of 0.15 eV extrapolated to zero, and a dipole correction. Spin is collinear, with a free moment. Each site and saddle is converged to 0.03 eV/Å on DFT's own forces, and each saddle's DFT curvature along its path is negative or nearly zero, unless a doubt says otherwise. Forces had an SCF tolerance of 1e-6 eV an atom, which is looser than the default. Each energy had the default, and the program's search for lower electronic states.", "PBEsol": "Converged in the same way at its own lattice constant (-0.4%), with a cutoff of 420 eV. r²SCAN+rVV10's points didn't give its barriers, so it had a search of its own, from those paths.", "RPBE": "Converged in the same way at its own lattice constant (+1.4%), with a cutoff of 420 eV. r²SCAN+rVV10's points didn't give its barriers, so it had a search of its own, from those paths.", "search": "The learned potential PET-MAD-S v1.6.0 and then PET-OMat-S v1.0.0, corrected to this case's 42 r²SCAN+rVV10 points, proposed the structures. From 13 unlike places it found 2 sites and traced 5 paths between sites, and 5 exchanges with one surface atom, of which DFT followed the lowest if it came within about 0.6 eV of the hops. Every energy here is DFT's, but which sites a saddle joins, and the stability of each point in other directions, rest on that corrected potential.", "left_out": "The energies have no zero-point or thermal part, and no spin–orbit coupling. The cell is neutral, and the surface has no defects but those named."}, "known_errors": ["No measurement on a strained, capped, alloyed or partly covered metal was compared. Against 87 measured barriers on flat faces, mostly of metals, r²SCAN+rVV10's median error is 26% (0.08 eV), more often too high than too low, which misses our mark of 20%. Between cases that share an adatom or a substrate and differ by over 0.1 eV, it has the right order in 169 of 186 pairs, with a mean error of 47% of the mean difference. The measurements have errors too, and those of different laboratories sometimes differ severalfold. On the 67 that all three have, the median errors are 25% in r²SCAN+rVV10, 26% in PBEsol and 19% in RPBE.", "Against 26 measured adsorption energies of metal atoms, nearly all on metals, r²SCAN+rVV10's median error is 26% (0.53 eV; always guessing the measured median gives 15%), and it binds too strongly in 21. That misses our mark of 10%.", "A harder search from other starts, begun on another potential, was made for 24 random cases of this sort. It changed none of 31 barriers by over 0.03 eV, and 2 more had a value in only one of the searches. Rearranged structures are only met by chance, and it met one over 0.1 eV below the usual search's lowest in 1 of those cases. In one its lowest site was 1.6 eV (20%) higher.", "In 15 random cases on flat metals, two more layers with a finer k-mesh and more vacuum changed barriers by a mean of 0.01 eV (2% of their mean size) and at most 0.03 eV, and adsorption energies by a mean of 0.04 eV (1% or less of their mean size) and at most 0.14 eV. In 1 case the larger cell gave no barrier. In one more the two cells' lowest sites were unlike structures, 2.8 eV apart.", "In 11 random cases on flat metals, a wider cell changed barriers by a mean of 0.01 eV (3% of their mean size) and at most 0.07 eV, and adsorption energies by a mean of 0.04 eV (1% of their mean size) and at most 0.11 eV. In one more the two cells' lowest sites were unlike structures, 1.1 eV apart."], "meanings": "An adsorption energy is from the clean slab and the free atom, and is negative where the atom binds. A barrier for hopping is the highest saddle on the lowest route that was found from the adatom's lowest site to a copy of it, less that site's energy. A structure counts as rearranged, and not as a site, if an atom of the slab has left its place, or if the adatom lies over 2 Å below where it would touch the slab from above (by covalent radii). In an exchange the adatom takes a surface atom's place, and that atom becomes the adatom. Its barrier also counts from the lowest site.", "doubts": ["Some of these results are doubtful; see the notes after them."], "energies_eV": {"barrier for hopping, in the easiest direction": {"r²SCAN+rVV10": 1.949, "PBEsol": 1.893}, "barrier for exchange with a surface atom": {"r²SCAN+rVV10": 0.984, "RPBE": 0.793}, "adsorption energy": {"r²SCAN+rVV10": -5.65, "PBEsol": -6.505, "RPBE": -5.3}, "energy after an exchange, from the adatom's lowest site": {"r²SCAN+rVV10": -2.168}, "adsorption energy in the rearranged structure": {"r²SCAN+rVV10": -6.154}}, "not_found": ["The barrier for hopping in the easiest direction isn't given in RPBE, as RPBE's lowest route slides a whole endless row of the surface, which only so small a cell allows. That route's top lies 1.44 eV above the site.", "The barrier for exchange with a surface atom isn't given in PBEsol. Its saddle lies 0.93 eV above the lowest site, but it begins at another site, and in PBEsol the lowest way to there that was traced takes about 1.01 eV."], "agreement_between_methods": ["The barrier for hopping spans 0.056 eV among these 2 methods, or 3% of their mean size.", "The adsorption energy spans 1.205 eV among these 3 methods, or 21% of their mean size.", "They agree on the sign of each energy that more than one of them gives."], "rates_per_second": {"about": "At 25, 100, 250 and 400 °C, for crossing one copy of that saddle from the site that its barrier counts from, by transition-state theory with no tunnelling or recrossing. Every method takes r²SCAN+rVV10's prefactors, which treat the adatom alone, on a held slab, as a quantum harmonic oscillator. The prefactors haven't been checked against measurements, and an error of 0.1 eV in a barrier changes a rate 49-fold at 25 °C and 5.6-fold at 400 °C.", "hopping, in the easiest direction": {"prefactor": "4.9e12, 4.9e12, 4.8e12, 4.8e12 (from vibrations of 2.9, 3.8 and 4.7 THz at the site, and 2.8 and 3.8 THz across the saddle)", "r²SCAN+rVV10": "5.6e-21, 2.3e-14, 8.1e-7, 1.2e-2", "PBEsol": "4.9e-20, 1.3e-13, 2.8e-6, 3.2e-2", "fastest_over_slowest": "8.8, 5.7, 3.5, 2.6"}, "exchange with a surface atom": {"prefactor": "4.9e12, 4.9e12, 4.8e12, 4.8e12 (assumed to be that for hopping in the easiest direction, so these rates may be tenfold off or more)", "r²SCAN+rVV10": "1.1e-4, 2.5e-1, 1.6e3, 2.1e5", "RPBE": "1.9e-1, 9.5e1, 1.1e5, 5.5e6", "fastest_over_slowest": "1.7e3, 3.8e2, 69, 27"}}, "routes_in_r²SCAN+rVV10": {"barrier for hopping, in the easiest direction": "Routes of this height span the whole plane. On the corrected potential one of them has 2 moves, of 2.5 and 3.3 Å, and advances by (-5.7, 0.0) Å.", "barrier for exchange with a surface atom": "On the corrected potential the Sn atom that is pushed out ends 3.6 Å from where the adatom was."}, "sites_and_saddles_in_r²SCAN+rVV10": {"lowest site": {"place": "0.3 Å from a long bridge (the lattice's own site)", "nearest_neighbours_A": "1 Ta at 2.43, 2 Ta at 2.60", "height_over_the_clean_slab's_outermost_atom_A": 1.13, "most_displaced_atom_of_the_slab": "Ta, by 0.48 Å", "adatom's_Bader_charge_e": -0.56, "adatom's_Hirshfeld_moment_muB": 0.0, "change_in_the_work_function_eV": -0.18, "atoms_around_the_adatom_A": "W 0.00 0.00 0.00; Ta -1.04 -1.47 -1.63; Ta -1.61 1.43 -1.46; Ta 1.89 -1.03 -1.46; Sn 1.33 1.89 -1.31; Ta 0.15 0.21 -3.73"}, "saddle of the hop": {"energy_over_the_lowest_site_eV": 1.949, "place": "0.4 Å from a short bridge", "nearest_neighbours_A": "1 Ta at 2.36", "height_over_the_clean_slab's_outermost_atom_A": 1.56, "most_displaced_atom_of_the_slab": "Sn, by 0.36 Å", "adatom's_Bader_charge_e": -0.35, "adatom's_Hirshfeld_moment_muB": 1.73, "cell's_moment_muB": 2.19, "change_in_the_work_function_eV": -0.28, "adatom's_rough_share_of_the_motion_along_the_path": 0.91, "atoms_around_the_adatom_A": "W 0.00 0.00 0.00; Ta 0.50 -0.99 -2.08; Sn -0.63 1.83 -1.83; Ta -2.29 -0.93 -1.81; Ta 2.23 1.66 -1.92; Ta 3.37 -0.97 -1.87"}, "saddle of the exchange": {"energy_over_the_lowest_site_eV": 0.984, "nearest_neighbours_A": "1 Ta at 2.51, 2 Ta at 2.55, 1 Sn at 2.67", "height_over_the_clean_slab's_outermost_atom_A": 0.84, "most_displaced_atom_of_the_slab": "Sn, by 1.62 Å, with its neighbours 1 W at 2.67, 1 Ta at 2.74, 2 Ta at 2.85 Å", "adatom's_Bader_charge_e": -0.59, "adatom's_Hirshfeld_moment_muB": 0.52, "cell's_moment_muB": 0.29, "change_in_the_work_function_eV": 0.03, "adatom's_rough_share_of_the_motion_along_the_path": 0.32, "atoms_around_the_adatom_A": "W 0.00 0.00 0.00; Ta -1.24 -1.75 -1.30; Ta 1.70 -1.40 -1.28; Ta -1.89 1.14 -1.28; Sn 1.53 2.18 0.26; Ta -0.08 -0.11 -3.34; Ta 3.69 1.21 -1.34; Ta -0.09 3.89 -1.34"}, "end of the exchange": {"energy_over_the_lowest_site_eV": -2.168, "nearest_neighbours_A": "2 Ta at 2.69, 2 Ta at 2.70, 1 Ta at 2.74, 1 Ta at 2.77, 1 Sn at 2.78", "height_over_the_clean_slab's_outermost_atom_A": -0.42, "most_displaced_atom_of_the_slab": "Sn, by 2.44 Å, with its neighbours 1 W at 2.78, 1 Ta at 2.81, 2 Ta at 3.07 Å", "place": "in the place of the atom that it pushed out", "adatom's_Bader_charge_e": -0.89, "adatom's_Hirshfeld_moment_muB": 0.0, "change_in_the_work_function_eV": 0.21, "atoms_around_the_adatom_A": "W 0.00 0.00 0.00; Ta -2.69 -0.05 -0.04; Ta 0.85 -2.56 -0.04; Ta 2.70 0.09 0.03; Ta -0.81 2.57 0.03; Ta -0.93 -1.32 -2.21; Ta 0.97 1.38 -2.20; Sn 0.97 1.37 2.22; Ta 1.93 -1.32 -2.26; Ta -1.89 1.38 -2.26; Ta -1.94 -2.74 0.06; Ta 2.01 2.84 0.06"}, "other site 1": {"energy_over_the_lowest_site_eV": 0.083, "place": "0.3 Å from a long bridge (the lattice's own site)", "nearest_neighbours_A": "2 Ta at 2.50, 1 Ta at 2.62", "height_over_the_clean_slab's_outermost_atom_A": 1.35, "most_displaced_atom_of_the_slab": "Sn, by 0.10 Å", "adatom's_Bader_charge_e": -0.53, "adatom's_Hirshfeld_moment_muB": 0.0, "change_in_the_work_function_eV": -0.21, "atoms_around_the_adatom_A": "W 0.00 0.00 0.00; Ta -1.21 -1.24 -1.81; Ta 0.77 1.56 -1.81; Ta 1.68 -1.19 -1.63; Sn -2.10 1.49 -1.28; Ta -0.24 0.17 -4.09; Sn -0.26 -3.95 -1.38; Sn 3.64 1.56 -1.38"}, "rearranged structure": {"energy_over_the_lowest_site_eV": -0.504, "nearest_neighbours_A": "1 Ta at 2.40, 1 Ta at 2.57, 2 Ta at 2.78, 1 Ta at 2.88", "height_over_the_clean_slab's_outermost_atom_A": -0.54, "most_displaced_atom_of_the_slab": "Ta, by 1.99 Å, with its neighbours 1 W at 2.40, 2 Ta at 2.72 Å", "adatom's_Bader_charge_e": -0.73, "adatom's_Hirshfeld_moment_muB": 0.0, "change_in_the_work_function_eV": -0.33, "atoms_around_the_adatom_A": "W 0.00 0.00 0.00; Ta -0.93 -1.32 1.78; Ta 0.75 1.06 -2.22; Ta 2.76 -0.27 0.13; Ta -1.17 2.51 0.13; Ta -1.14 -1.62 -2.09; Ta -2.89 -0.33 0.16; Ta 0.65 -2.83 0.16; Sn 1.72 2.44 0.49; Ta -2.11 1.06 -2.10; Ta 1.71 -1.63 -2.10; Sn -2.29 -3.25 0.36"}}, "in_the_other_searches": {"PBEsol": {"lowest site": {"place": "0.3 Å from a long bridge (the lattice's own site)", "nearest_neighbours_A": "2 Ta at 2.49, 1 Ta at 2.61", "size_of_the_adatom's_moment_muB": 0.0}, "saddle of the easiest hop": {"place": "0.4 Å from a short bridge", "nearest_neighbours_A": "1 Ta at 2.32", "size_of_the_adatom's_moment_muB": 0.0}}, "RPBE": {"lowest site": {"place": "0.2 Å from a long bridge (the lattice's own site)", "nearest_neighbours_A": "1 Ta at 2.48, 1 Ta at 2.62, 1 Ta at 2.64", "size_of_the_adatom's_moment_muB": 0.0}, "saddle of the easiest hop": {"nearest_neighbours_A": "1 Ta at 2.41, 1 Ta at 2.59", "size_of_the_adatom's_moment_muB": 0.0}}}, "clean_surface": {"work_function_eV": {"r²SCAN+rVV10": 4.42, "PBEsol": 4.4, "RPBE": 4.17}, "top_layer's_d_band_centre_from_the_Fermi_level_eV": {"r²SCAN+rVV10": {"Ta": 1.08}}}, "free_atom": {"moment_muB": {"r²SCAN+rVV10": 6.0, "PBEsol": 6.0, "RPBE": 6.0}, "note": "Each is that method's lowest state, while the real atom has 4 unpaired electrons (by ASE's table)."}, "notes_on_the_results": {"doubts": ["The search met a structure in which the atom has gone beneath the surface, or displaced or reacted with its atoms, and which is 0.50 eV lower in r²SCAN+rVV10 and 0.42 eV lower in RPBE. So any barriers are those of a metastable adatom, and the barrier to that structure, which wasn't calculated, may be lower."]}, "run_times": ["r²SCAN+rVV10 relaxation of a bulk metal in the DFT code (1 atoms): 12 s on 8 vCPUs (AMD EPYC).", "r²SCAN+rVV10 relaxation of a clean slab (64 atoms): 951 s on 16 vCPUs (AMD EPYC).", "search for sites and paths on the learned potential PET-MAD-S v1.6.0 (65 atoms): 771 s on 8 vCPUs (AMD EPYC).", "r²SCAN+rVV10 single points that steer the search in the DFT code, 9 runs (65 atoms): 458 to 1,366 s each on 16 vCPUs (AMD EPYC, AMD EPYC 9755, Intel Xeon, Intel Xeon 6975P-C, Intel Xeon Platinum 8488C).", "search for sites and paths on the learned potential PET-OMat-S v1.0.0, corrected to the DFT points so far, 6 runs (65 atoms): 515 to 1,057 s each on 16 vCPUs (AMD EPYC).", "r²SCAN+rVV10 points that settle a minimum, and its search for lower states, in the DFT code, 3 runs (65 atoms): 1,309 to 1,862 s each on 16 vCPUs (AMD EPYC, Intel Xeon, Intel Xeon 6975P-C).", "r²SCAN+rVV10 points that settle a saddle, and its search for lower states, in the DFT code, 2 runs (65 atoms): 2,699 to 3,797 s each on 16 vCPUs (Intel Xeon, Intel Xeon 6975P-C).", "search for sites and paths on the learned potential PET-OMat-S v1.0.0, corrected to the DFT points so far, 13 runs (65 atoms): 198 to 887 s each on 8 vCPUs (AMD EPYC, Intel Xeon).", "r²SCAN+rVV10 single point of a clean slab, with the search for lower states, in the DFT code (64 atoms): 926 s on 16 vCPUs (AMD EPYC).", "r²SCAN+rVV10 states of a free atom in the DFT code (1 atoms): 31 s on 8 vCPUs (AMD EPYC).", "r²SCAN+rVV10 single points for the adatom's vibrations in the DFT code, 2 runs (65 atoms): 740 to 2,679 s each on 16 vCPUs (AMD EPYC 9755, Intel Xeon).", "PBEsol relaxation of a bulk metal in the DFT code (1 atoms): 8 s on 8 vCPUs (AMD EPYC).", "PBEsol relaxation of a clean slab, 2 runs (64 atoms): 50 to 671 s each on 16 vCPUs (Intel Xeon).", "PBEsol single point of a clean slab, with the search for lower states, in the DFT code (64 atoms): 907 s on 16 vCPUs (Intel Xeon).", "PBEsol states of a free atom in the DFT code (1 atoms): 13 s on 8 vCPUs (AMD EPYC).", "PBEsol points that settle a minimum, and its search for lower states, in the DFT code, 3 runs (65 atoms): 851 to 1,823 s each on 16 vCPUs (Intel Xeon, Intel Xeon 6975P-C, Intel Xeon Platinum 8488C).", "PBEsol points that settle a saddle, and its search for lower states, in the DFT code, 3 runs (65 atoms): 1,247 to 1,896 s each on 16 vCPUs (AMD EPYC 9755, Intel Xeon).", "PBEsol single points that steer the search in the DFT code, 3 runs (65 atoms): 202 to 496 s each on 16 vCPUs (AMD EPYC 9755, Intel Xeon).", "RPBE relaxation of a bulk metal in the DFT code (1 atoms): 9 s on 8 vCPUs (AMD EPYC).", "RPBE relaxation of a clean slab, 2 runs (64 atoms): 75 to 497 s each on 16 vCPUs (AMD EPYC, Intel Xeon 6975P-C).", "RPBE single point of a clean slab, with the search for lower states, in the DFT code (64 atoms): 573 s on 16 vCPUs (AMD EPYC).", "RPBE states of a free atom in the DFT code (1 atoms): 13 s on 8 vCPUs (AMD EPYC).", "RPBE points that settle a minimum, and its search for lower states, in the DFT code, 5 runs (65 atoms): 690 to 4,534 s each on 16 vCPUs (AMD EPYC, Intel Xeon).", "RPBE points that settle a saddle, and its search for lower states, in the DFT code, 4 runs (65 atoms): 1,791 to 3,419 s each on 16 vCPUs (AMD EPYC, Intel Xeon).", "RPBE single points that steer the search in the DFT code, 5 runs (65 atoms): 200 to 375 s each on 16 vCPUs (AMD EPYC, Intel Xeon 6975P-C).", "RPBE points that settle a minimum, and its search for lower states, in the DFT code (65 atoms): 65 s on one H100.", "r²SCAN+rVV10 points that settle a minimum, and its search for lower states, in the DFT code, 2 runs (65 atoms): 71 to 108 s each on one H100.", "PBEsol points that settle a minimum, and its search for lower states, in the DFT code (65 atoms): 59 s on one H100."]}